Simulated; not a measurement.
{"formula": "K6Yb3P5S20", "space_group": "C2/c", "property": "a calculation that gave no result", "of": "relaxed structure and ground state", "method": {"name": "r²SCANh", "program": "dft", "in_general": "The crystal is relaxed with density functional theory in a plane-wave PAW code, using r²SCANh, a hybrid of r²SCAN with a tenth of exact exchange, with spin. DFT starts from a learned potential's guess (PET-MAD or PET-OMat) where that lies near the starting structure, and from the starting structure too where the guess goes far. A few collinear magnetic orders are tried wherever a moment survives, and the relaxation keeps the starting symmetry unless such an order lowers it. All this is at 0 K, for perfectly ordered crystals, without zero-point energy, spin–orbit coupling, a Hubbard U or long-range dispersion forces. Here r²SCAN relaxes each crystal first and searches its magnetic orders. r²SCANh then relaxes it again on a coarser k-mesh, and its energy is corrected to the usual mesh by the change that r²SCAN shows between the two. That leaves an error of about 2 meV per atom in an insulator, and up to 20 in a metal. Where both functionals give a crystal no moments and a gap of over 0.15 eV, and r²SCAN shows that the coarser mesh displaces its structure, that is corrected in the same way."}, "notes": ["Its times may leave out other runs that it had begun."], "structure": {"relaxed_in": null, "starting_structure": "a measured one from the Crystallography Open Database", "before_relaxation": {"space_group": "C2/c", "cell": {"a": 27.12, "b": 12.551, "c": 25.193, "beta": 118.94}, "sites": [["K", "8f", 0.0308, 0.1786, 0.0217], ["K", "8f", 0.0686, 0.2107, 0.2303], ["K", "8f", 0.0722, 0.2054, 0.732], ["K", "8f", 0.1682, 0.3326, 0.577], ["K", "8f", 0.1779, 0.4018, 0.3624], ["K", "8f", 0.2178, 0.2899, 0.0736], ["Yb", "8f", 0.0141, 0.4903, 0.8775], ["Yb", "8f", 0.125, 0.0062, 0.4374], ["Yb", "8f", 0.2327, 0.0302, 0.2434], ["P", "8f", 0.0674, 0.2624, 0.4078], ["P", "8f", 0.0831, 0.2621, 0.9056], ["P", "8f", 0.1267, 0.4623, 0.69], ["P", "8f", 0.1697, 0.0006, 0.5947], ["P", "8f", 0.1773, 0.0278, 0.3362], ["S", "8f", 0.021, 0.1267, 0.3848], ["S", "8f", 0.0341, 0.1338, 0.8969], ["S", "8f", 0.0454, 0.356, 0.4604], ["S", "8f", 0.0503, 0.3509, 0.332], ["S", "8f", 0.0505, 0.3483, 0.8263], ["S", "8f", 0.0679, 0.3733, 0.6204], ["S", "8f", 0.0821, 0.4445, 0.2177], ["S", "8f", 0.0863, 0.3658, 0.9706], ["S", "8f", 0.0935, 0.0479, 0.5278], ["S", "8f", 0.0951, 0.0302, 0.3158], ["S", "8f", 0.1503, 0.2248, 0.4515], ["S", "8f", 0.1599, 0.2024, 0.9277], ["S", "8f", 0.163, 0.1311, 0.1393], ["S", "8f", 0.1736, 0.4496, 0.1634], ["S", "8f", 0.1819, 0.3695, 0.7601], ["S", "8f", 0.1911, 0.1003, 0.7954], ["S", "8f", 0.1958, 0.1628, 0.3013], ["S", "8f", 0.2087, 0.1166, 0.6585], ["S", "8f", 0.2154, 0.0325, 0.0523], ["S", "8f", 0.2264, 0.0249, 0.4279]]}}, "notes_on_the_results": {"notes": ["The electrons did not reach self-consistency."]}, "run_times": {"this_calculation": ["The learned potential PET-MAD, first guess at the structure, which DFT may not use (136 atoms): 44 s on 4 vCPUs (AMD EPYC).", "r²SCAN single point, with its SCF unconverged, 57 runs (136 atoms, spin-polarised): from 13 min to 1.8 h (both of those: 4 k-points, light settings) on 16 vCPUs, summing to 32 h.", "r²SCAN single point, with its SCF unconverged, 8 runs (136 atoms, spin-polarised): from 28 min (12 k-points) to 3.4 h (24 k-points) on 32 vCPUs, summing to 12 h.", "r²SCAN single point, 63 runs (136 atoms, spin-polarised): from 33 min to 4.6 h (both of those: 4 k-points, light settings) on 32 vCPUs, summing to 136 h.", "r²SCAN single point, 8 runs (136 atoms, 4 k-points, light settings): from 3.1 min to 38 min (spin-polarised) on 16 vCPUs, summing to 2.4 h.", "r²SCAN relaxation, with its SCF unconverged (136 atoms, 12 k-points, spin-polarised): 42 min on 32 vCPUs (Intel Xeon).", "r²SCAN relaxation, with its SCF unconverged (136 atoms, 3 k-points, spin-polarised): 17 min on 16 vCPUs (AMD EPYC).", "r²SCAN relaxation, 2 runs (136 atoms, spin-polarised): 3.8 h (3 k-points, 6 steps) and 8.8 h (12 k-points, 9 steps) on 32 vCPUs.", "r²SCAN single point, out of memory, 3 runs (136 atoms, spin-polarised): from 3 s to 5 s (both of those: 24 k-points) on 32 vCPUs (AMD EPYC), summing to 11 s.", "r²SCANh single point, with its SCF unconverged, 4 runs (136 atoms, 3 k-points, spin-polarised): 37 to 66 min each on 32 vCPUs, summing to 3.5 h.", "Together these used 5855 vCPU-hours."]}}